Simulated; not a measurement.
{"formula": "KCuSeBr6", "space_group": "C2", "property": "effective masses", "method": {"name": "r²SCAN+rVV10 without spin–orbit coupling or phonons, as the bare bands' conductivity masses, averaged over each edge's carriers at 300 K", "program": "The DFT code and BoltzTraP2 26.3.1"}, "notes": ["A carrier's mass is the harmonic mean over directions.", "The distance to the next band is the least at one k-point, among the states within 0.1 eV of the edge.", "Coordinates of k are in the reciprocal axes of the conventional cell.", "The remaining notes are on the crystal's structure and ground state.", "r²SCAN binds monovalent Cu in halides too weakly against divalent Cu and the metal, by 0.3 to 0.5 eV for each Cu atom in our tests against measurement. So it makes the real CuCl, CuBr and CuI unstable, and halides with less Cu too stable.", "r²SCAN+rVV10 puts Cu's and Ag's filled d levels too high, so such a compound's gap is typically 1 to 2 eV too narrow, and can close."], "caution": "Some of these results are doubtful; see the notes after them.", "structure": {"cell": {"a": 6.513, "b": 12.775, "c": 6.783, "beta": 98.48}, "sites": [["K", "2a", 0, 0, 0], ["Cu", "2b", 0, 0.4007, 0.5], ["Se", "2b", 0, 0.6921, 0.5], ["Br", "4c", 0.1548, 0.5329, 0.3038], ["Br", "4c", 0.2059, 0.8224, 0.3073], ["Br", "4c", 0.202, 0.2085, 0.2117]], "relaxed_in": "r²SCAN+rVV10", "starting_structure": "a calculated one from the Alexandria database"}, "values": {"electron_mass_mₑ": 2.3, "electron_masses_by_direction_mₑ": {"along b": 1.6, "along [10−1]": 2.1, "at 4° from [101]": 5.5}, "electron_density_of_states_mass_mₑ": 3.4, "effective_density_of_conduction_states_at_300_K_per_cm3": 1.6e+20, "conduction_bottom_at": "near k = (0.2, 0, −0.29)", "distance_to_the_next_conduction_band_eV": 0.14, "hole_mass_mₑ": 12, "hole_masses_by_direction_mₑ": {"along a": 9.6, "along b": 9.9, "normal to the ab plane": 25}, "hole_density_of_states_mass_mₑ": 14, "effective_density_of_valence_states_at_300_K_per_cm3": 1.3e+21, "valence_top_at": "near k = (0.17, 1, 0.02)", "distance_to_the_next_valence_band_eV": 0.0}, "ground_state": {"method": "r²SCAN+rVV10", "program": "dft", "energy_above_hull_meV_per_atom": 109, "magnetic_order": "none"}, "notes_on_the_results": {"notes": ["The gap of these bands, 1.00 eV, is well under HSE06's with spin–orbit coupling, 1.79, so their edges may be other states than the real ones, or have other shapes."], "on_the_method": {"known_error": "We have no test on bands as narrow as its holes', whose masses depend strongly on the functional, and whose real carriers often hop as small polarons."}}, "run_times": {"this_property": ["r²SCAN+rVV10 single point with band energies, 5 runs (9 atoms, 36 k-points): from 14 s (bands at 64 k-points) to 36 s (bands at 320 k-points) on 16 vCPUs (Intel Xeon), summing to 1.8 min.", "r²SCAN+rVV10 single point with band energies (9 atoms, 36 k-points, bands at 2 k-points): 15 s on 4 vCPUs (Intel Xeon).", "BoltzTraP2, band interpolation and Boltzmann transport (9 atoms, 5 bands, 505 irreducible k-points): 7 s on 4 vCPUs (AMD EPYC).", "Together these used 29 vCPU-minutes."]}}